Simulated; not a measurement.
{"title": "The binding of Mg–O pairs in Cu", "host": {"structure": "face-centred cubic", "space_group": "Fm-3m (225)", "sites_in_the_supercell": 108, "its_shortest_side_Å": 10.7}, "method": "Plane-wave PAW DFT in VASP 6.6.1, at 0 K and with no zero-point energy, in one periodic supercell of the ideal crystal. The learned potential PET-MAD proposed starts, and r²SCAN relaxed them. PBEsol and RPBE are single points on those structures, scaled to each one's own volume, and might themselves prefer others. All three share r²SCAN's corrections for a denser k-mesh and for elastic images. Relaxations were at a fixed lattice, at 420 eV on a 2×2×2 shifted mesh. The pairs' began shaken, and any symmetry that they nearly ended with was then made exact. The guests' values are from final single points at 500 eV, on a 4×4×4 shifted mesh, with Gaussian smearing of 0.2 eV extrapolated to none. The denser mesh is 6×6×6 shifted, with r²SCAN's density held, so VASP warns of its stress and forces, which aren't used. The potential relaxed 33 placings of the pair, and r²SCAN 2 of those: the nearest few, and the potential's lowest. So a lower form, or a bound one further apart, can have been missed. Sites are compared without the correction for images, with a replaced atom going to the bulk. No run with a guest had spin.", "definitions": "A binding energy is the total energy of the two lone guests' cells, less that of the pair's cell and the perfect one, so it's positive where they attract. It's corrected for each cell's elastic energy with its periodic images, by point dipoles in an anisotropic continuum, from r²SCAN's stresses and stiffness in all three methods. Each guest is on the site that r²SCAN found lowest for it alone, of those listed as tried, and may shift in a pair. Only the lowest place of each sort is given, and another, such as a second kind of void, can lie within 0.03 eV. The host lacks only the atoms that the guests replace. No further vacancy, antisite or third guest takes part, and nothing precipitates, though any of those may lie far lower. Spins are collinear, with no spin–orbit coupling. A relaxation volume is that by which the free crystal would swell, and a moment is that in the atom's own sphere. A guest's neighbours are the host's atoms up to 0.35 Å beyond its nearest. A lone guest's offset of under 0.1 Å from its site may only be left from a shaken start.", "lab_check": "Pairs of a substitutional and an interstitial guest missed our mark against measurements. For O with Ti, V and Ta in Nb, r²SCAN binds too weakly by 0.19, 0.14 and 0.24 eV (27, 25 and 80%), so its mean error is 37% of their mean binding, where the mark was 30%. The signs and the order are right. Those measurements (Lauf and Altstetter, Acta Metall. 27, 1979) rest on a model of trapping in alloys of a few per cent. No other host, and no interstitial but O, was checked.", "known_errors": "The cell's size is probably the largest error. Going from 108 to 256 atoms moved r²SCAN's binding energy of the closest pair by 0.004 eV (2%) for Al–Al in Cu and 0.005 (10%) for Cu–Cu in Al, but by 0.08 (48%) for Ti–O in Al, whose greatest fell by 0.06 (60%). So one of under about 0.1 eV may be the cell's, even where the methods agree. Relaxing at the coarser settings can leave 0.02 eV, which is 20% of a weak binding of 0.1 eV. In five cases, denser meshes moved r²SCAN's by up to 0.024 eV (at most 14% of a case's largest), and the other two methods', with the shared correction, by up to 0.04 (at most 42%). In two, a higher cutoff with harder datasets moved them by up to 0.008 eV (5%). Those tests moved a lone guest's relaxation volume by up to 1.3 Å³ (20%). A harder search with the same potential, from another seed, found no lower pair in 6 of 6 cases. All these tests were in Al or Cu, but for one of the self-consistent mesh in Mo. Halving the smearing moves a binding energy by 0.005 eV on average (5% of a weak one), and by up to 0.025. No second code has repeated these values.", "host's_volume_per_atom_Å³": {"r²SCAN": 11.39, "PBEsol": 11.31, "RPBE": 12.41}, "lone_guests_in_r²SCAN": {"Mg": {"site": "in place of Cu", "neighbours_Å": "12 Cu at 2.58", "off_its_site_Å": 0.0, "Bader_charge": 1.53, "principal_elastic_dipoles_eV": [5.0, 5.0, 5.0]}, "O": {"site": "between the sites", "other_sites_tried_eV_above_it": {"off-centre in a vacancy of Cu": 0.25}, "neighbours_Å": "6 Cu at 1.97", "Bader_charge": -1.14, "relaxation_volume_Å³": 11.6, "principal_elastic_dipoles_eV": [11.8, 11.8, 11.8]}}, "pairs": [{"distance_Å": 1.9, "binding_energy_eV": {"r²SCAN": 0.794, "PBEsol": 0.75, "RPBE": 0.731}, "of_which_the_corrections_eV": {"for_images": 0.024, "to_the_densest_mesh": 0.003}, "r²SCAN": {"shared_neighbours": 4, "host's_largest_move_Å": 0.2, "Mg": {"neighbours_Å": "4 Cu at 2.51, 4 Cu at 2.62, 4 Cu at 2.79", "off_its_site_Å": 0.15, "Bader_charge": 1.56}, "O": {"neighbours_Å": "1 Cu at 1.98, 4 Cu at 1.99", "Bader_charge": -1.25}}}, {"distance_Å": 4.07, "binding_energy_eV": {"r²SCAN": 0.02, "PBEsol": 0.016, "RPBE": 0.022}, "of_which_the_corrections_eV": {"for_images": 0.024, "to_the_densest_mesh": -0.001}, "r²SCAN": {"shared_neighbours": 1, "host's_largest_move_Å": 0.21, "Mg": {"neighbours_Å": "1 Cu at 2.51, 1 Cu at 2.55, 4 Cu at 2.57, 1 Cu at 2.58, 1 Cu at 2.59, 2 Cu at 2.60, 2 Cu at 2.61", "off_its_site_Å": 0.03, "Bader_charge": 1.53}, "O": {"neighbours_Å": "1 Cu at 1.95, 1 Cu at 1.96, 4 Cu at 1.97", "Bader_charge": -1.14}}}], "greatest_binding_energy_of_these_eV": {"r²SCAN": 0.794, "PBEsol": 0.75, "RPBE": 0.731}, "the_methods'_agreement": {"the_closest_form": "attracts in r²SCAN, PBEsol and RPBE", "each_method's_lowest_form": "attracts in r²SCAN, PBEsol and RPBE", "methods_that_prefer_another_form_than_r²SCAN's_by_over_0.02_eV": "none"}, "pairing_constant": {"about": "The number of pairs over the product of the lone guests' numbers, all three counted per host atom, in a dilute solution at equilibrium. It's summed over the listed forms that bind, each by its number of orientations, and has no vibrational or magnetic entropy, so it's good only to an order of magnitude at best. It's less sure where a lone guest rattles on its site, as F does in Cu, whose 24 orientations could as well count as one. The guests may not move fast enough to reach it.", "log10_at_100_°C": {"r²SCAN": 11.5, "PBEsol": 10.9, "RPBE": 10.7}, "log10_at_400_°C": {"r²SCAN": 6.7, "PBEsol": 6.4, "RPBE": 6.3}}, "atoms_near_r²SCAN's_lowest_pair_Å": "Mg 0.00 0.00 0.00; O 0.00 0.00 1.90; Cu 0.00 0.00 3.88; Cu 1.99 0.00 1.96; Cu -1.99 0.00 1.96; Cu 0.00 1.99 1.96; Cu 0.00 -1.99 1.96; Cu 1.85 0.00 -1.69; Cu -1.85 0.00 -1.69; Cu 0.00 1.85 -1.69; Cu 0.00 -1.85 -1.69; Cu 1.85 1.85 0.11; Cu -1.85 1.85 0.11; Cu 1.85 -1.85 0.11; Cu -1.85 -1.85 0.11; Cu 1.81 1.81 3.74; Cu -1.81 1.81 3.74; Cu 1.81 -1.81 3.74; Cu -1.81 -1.81 3.74", "run_times": ["a reference's energy against its size, by r²SCAN in VASP (1 atoms): 138 s on 32 vCPUs (AMD EPYC).", "a reference's energy against its size, by PBEsol in VASP (1 atoms): 50 s on 32 vCPUs (AMD EPYC).", "a reference's energy against its size, by RPBE in VASP (1 atoms): 55 s on 32 vCPUs (AMD EPYC).", "a relaxation by r²SCAN at the quick settings, in VASP, 8 runs (108 to 109 atoms): 539 to 2,817 s each on 32 vCPUs (AMD EPYC, Intel Xeon).", "the strained host, for its stiffness, by r²SCAN in VASP, 6 runs (1 atoms): 391 to 592 s each on 32 vCPUs (AMD EPYC).", "tests of the perfect cell for a distortion and a moment, by r²SCAN in VASP (108 atoms): 4,659 s on 32 vCPUs (AMD EPYC).", "a single point by r²SCAN at the final settings, and on a denser mesh with its density held, in VASP, 6 runs (108 to 109 atoms): 1,331 to 10,965 s each on 32 vCPUs (AMD EPYC, Intel Xeon).", "a search with the learned potential PET-MAD, 6 runs: 28 to 107 s each on 8 vCPUs (AMD EPYC, Intel Xeon).", "a single point by PBEsol at the final settings, in VASP, 5 runs (108 to 109 atoms): 366 to 2,116 s each on 32 vCPUs (AMD EPYC, Intel Xeon).", "a single point by RPBE at the final settings, in VASP, 5 runs (108 to 109 atoms): 449 to 2,531 s each on 32 vCPUs (AMD EPYC)."]}